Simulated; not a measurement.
{"series": "infrared bands: dissociative adsorption, as the reaction changes (crystal: Si; face: (001)-2×1; cover of the other sites: H; at the two atoms of one dimer (bare Ge and bare Ge))", "what_changes": "the reaction", "about": "These values are gathered from the members' own records, and the series may have further members that aren't given here. A pair of members is compared in the methods that have both. The methods disagree on it if two put it in opposite orders, each by more than any stated margin, and it's otherwise too close to tell if one is within that margin. Signs are counted likewise. A percentage is null where the mean size is within the margin. Agreement between methods doesn't show that they're right.", "quantities": [{"quantity": "the harmonic wavenumber of the mean M–H stretch of MH₂, after the step, in cm⁻¹", "methods_and_checks": ["Plane-wave PAW DFT on slabs in VASP 6.6.1, with each method's force constants at its own minimum, for the atoms around the named group alone. In the quantity's name, M stands for an added group's central atom, A for one of the face's own atoms other than C, N, O or a chalcogen, and Hal for a halogen. A mean is over r²SCAN+rVV10's modes of that motion, by our code's assignment, whatever their phase or intensity, so neither it nor a highest mode need be where a member's band peaks. The other methods' modes are matched to those. Anharmonicity, which these values lack, lowers a stretch of H by about 4%, or more if it's hydrogen-bonded. Against 31 measured bands of groups on semiconductors, r²SCAN+rVV10's wavenumbers (with anharmonicity for stretches of H, and otherwise harmonic) are a median 0.6% off, or 12 cm⁻¹, with 12 too high. 30 are within 6%, and the worst is 7% off. Of 23 differences of 20 cm⁻¹ or more between like bands, 23 have the right sign, and their median error is 30%. That passed our marks, which were a median of 2.5%, nine in ten within 6%, four signs in five, and differences to 50%."], "members": [{"member": "AsH₃(g) → AsH₂* + H*", "note": "Here it's the mean As–H stretch of AsH₂ on Ge.", "r²SCAN+rVV10": 2159.0, "rev-vdW-DF2": 2073.0, "PBEsol": 2090.0}, {"member": "Ge₂H₆(g) → Ge₂H₅* + H*", "note": "Here it's the mean Ge–H stretch of GeH₂ on two Ge.", "r²SCAN+rVV10": 2113.0, "rev-vdW-DF2": 2025.0, "PBEsol": 2055.0}, {"member": "SbH₃(g) → SbH₂* + H*", "note": "Here it's the mean Sb–H stretch of SbH₂ on Ge.", "r²SCAN+rVV10": 1930.0, "rev-vdW-DF2": 1847.0, "PBEsol": 1875.0}, {"member": "SiH₃CH₃(g) → SiH₂CH₃* + H*", "note": "Here it's the mean Si–H stretch of SiH₂ on C and Ge.", "r²SCAN+rVV10": 2187.0, "rev-vdW-DF2": 2118.0, "PBEsol": 2123.0}], "agreement": {"margin": 10.0, "all methods": {"on_each_member's_sign": {"agree": 4, "disagree": 0}, "on_each_pair's_order": {"agree": 6, "disagree": 0}}, "rev-vdW-DF2 against r²SCAN+rVV10": {"on_each_member's_sign": {"agree": 4, "disagree": 0}, "on_each_pair's_order": {"agree": 6, "disagree": 0}, "mean_difference": -81.5, "mean_absolute_difference_as_percent_of_the_mean_size": 3.9, "mean_absolute_difference_in_changes_between_members_as_percent_of_their_mean_size": 7.3}, "PBEsol against r²SCAN+rVV10": {"on_each_member's_sign": {"agree": 4, "disagree": 0}, "on_each_pair's_order": {"agree": 6, "disagree": 0}, "mean_difference": -61.5, "mean_absolute_difference_as_percent_of_the_mean_size": 2.9, "mean_absolute_difference_in_changes_between_members_as_percent_of_their_mean_size": 5.9}}}, {"quantity": "the harmonic wavenumber of the mean A–H stretch of AH, after the step, in cm⁻¹", "methods_and_checks": ["Plane-wave PAW DFT on slabs in VASP 6.6.1, with each method's force constants at its own minimum, for the atoms around the named group alone. In the quantity's name, M stands for an added group's central atom, A for one of the face's own atoms other than C, N, O or a chalcogen, and Hal for a halogen. A mean is over r²SCAN+rVV10's modes of that motion, by our code's assignment, whatever their phase or intensity, so neither it nor a highest mode need be where a member's band peaks. The other methods' modes are matched to those. Anharmonicity, which these values lack, lowers a stretch of H by about 4%, or more if it's hydrogen-bonded. Against 31 measured bands of groups on semiconductors, r²SCAN+rVV10's wavenumbers (with anharmonicity for stretches of H, and otherwise harmonic) are a median 0.6% off, or 12 cm⁻¹, with 12 too high. 30 are within 6%, and the worst is 7% off. Of 23 differences of 20 cm⁻¹ or more between like bands, 23 have the right sign, and their median error is 30%. That passed our marks, which were a median of 2.5%, nine in ten within 6%, four signs in five, and differences to 50%."], "members": [{"member": "AsH₃(g) → AsH₂* + H*", "note": "Here it's the mean Ge–H stretch of GeH on Ge and two Si.", "r²SCAN+rVV10": 2062.0, "rev-vdW-DF2": 1974.0, "PBEsol": 2007.0}, {"member": "GeH₄(g) → GeH₃* + H*", "note": "Here it's the mean Ge–H stretch of GeH on Ge and two Si.", "r²SCAN+rVV10": 2064.0, "rev-vdW-DF2": 1974.0, "PBEsol": 2006.0}, {"member": "Ge₂H₆(g) → Ge₂H₅* + H*", "note": "Here it's the mean Ge–H stretch of GeH on Ge and two Si.", "r²SCAN+rVV10": 2069.0, "rev-vdW-DF2": 1976.0, "PBEsol": 2008.0}, {"member": "H₂O(g) → OH* + H*", "note": "Here it's the mean Ge–H stretch of GeH on Ge and two Si.", "r²SCAN+rVV10": 2074.0, "rev-vdW-DF2": 1980.0, "PBEsol": 2012.0}, {"member": "NH₃(g) → NH₂* + H*", "note": "Here it's the mean Ge–H stretch of GeH on Ge and two Si.", "r²SCAN+rVV10": 2059.0, "rev-vdW-DF2": 1969.0, "PBEsol": 1999.0}, {"member": "SbH₃(g) → SbH₂* + H*", "note": "Here it's the mean Ge–H stretch of GeH on Ge and two Si.", "r²SCAN+rVV10": 2061.0, "rev-vdW-DF2": 1971.0, "PBEsol": 2002.0}, {"member": "SiH₃CH₃(g) → SiH₂CH₃* + H*", "note": "Here it's the mean Ge–H stretch of GeH on Ge and two Si.", "r²SCAN+rVV10": 2067.0, "rev-vdW-DF2": 1973.0, "PBEsol": 2007.0}, {"member": "SiH₄(g) → SiH₃* + H*", "note": "Here it's the mean Ge–H stretch of GeH on Ge and two Si.", "r²SCAN+rVV10": 2059.0, "rev-vdW-DF2": 1974.0, "PBEsol": 2007.0}, {"member": "SnH₄(g) → SnH₃* + H*", "note": "Here it's the mean Ge–H stretch of GeH on Ge and two Si.", "r²SCAN+rVV10": 2068.0, "rev-vdW-DF2": 1975.0, "PBEsol": 2009.0}], "agreement": {"margin": 10.0, "all methods": {"on_each_member's_sign": {"agree": 9, "disagree": 0}, "on_each_pair's_order": {"agree": 1, "disagree": 0, "too_close_to_tell": 35}}, "rev-vdW-DF2 against r²SCAN+rVV10": {"on_each_member's_sign": {"agree": 9, "disagree": 0}, "on_each_pair's_order": {"agree": 1, "disagree": 0, "too_close_to_tell": 35}, "mean_difference": -90.8, "mean_absolute_difference_as_percent_of_the_mean_size": 4.4, "mean_absolute_difference_in_changes_between_members_as_percent_of_their_mean_size": null}, "PBEsol against r²SCAN+rVV10": {"on_each_member's_sign": {"agree": 9, "disagree": 0}, "on_each_pair's_order": {"agree": 1, "disagree": 0, "too_close_to_tell": 35}, "mean_difference": -58.4, "mean_absolute_difference_as_percent_of_the_mean_size": 2.8, "mean_absolute_difference_in_changes_between_members_as_percent_of_their_mean_size": null}}}, {"quantity": "the harmonic wavenumber of the mean scissor of MH₂, after the step, in cm⁻¹", "methods_and_checks": ["Plane-wave PAW DFT on slabs in VASP 6.6.1, with each method's force constants at its own minimum, for the atoms around the named group alone. In the quantity's name, M stands for an added group's central atom, A for one of the face's own atoms other than C, N, O or a chalcogen, and Hal for a halogen. A mean is over r²SCAN+rVV10's modes of that motion, by our code's assignment, whatever their phase or intensity, so neither it nor a highest mode need be where a member's band peaks. The other methods' modes are matched to those. Anharmonicity, which these values lack, lowers a stretch of H by about 4%, or more if it's hydrogen-bonded. Against 31 measured bands of groups on semiconductors, r²SCAN+rVV10's wavenumbers (with anharmonicity for stretches of H, and otherwise harmonic) are a median 0.6% off, or 12 cm⁻¹, with 12 too high. 30 are within 6%, and the worst is 7% off. Of 23 differences of 20 cm⁻¹ or more between like bands, 23 have the right sign, and their median error is 30%. That passed our marks, which were a median of 2.5%, nine in ten within 6%, four signs in five, and differences to 50%."], "members": [{"member": "AsH₃(g) → AsH₂* + H*", "note": "Here it's the mean scissor of AsH₂ on Ge.", "r²SCAN+rVV10": 975.0, "rev-vdW-DF2": 944.0, "PBEsol": 934.0}, {"member": "Ge₂H₆(g) → Ge₂H₅* + H*", "note": "Here it's the mean scissor of GeH₂ on two Ge.", "r²SCAN+rVV10": 859.0, "rev-vdW-DF2": 828.0, "PBEsol": 822.0}, {"member": "SbH₃(g) → SbH₂* + H*", "note": "Here it's the mean scissor of SbH₂ on Ge.", "r²SCAN+rVV10": 816.0, "rev-vdW-DF2": 785.0, "PBEsol": 778.0}, {"member": "SiH₃CH₃(g) → SiH₂CH₃* + H*", "note": "Here it's the mean scissor of SiH₂ on C and Ge.", "r²SCAN+rVV10": 938.0, "rev-vdW-DF2": 905.0, "PBEsol": 887.0}], "agreement": {"margin": 10.0, "all methods": {"on_each_member's_sign": {"agree": 4, "disagree": 0}, "on_each_pair's_order": {"agree": 6, "disagree": 0}}, "rev-vdW-DF2 against r²SCAN+rVV10": {"on_each_member's_sign": {"agree": 4, "disagree": 0}, "on_each_pair's_order": {"agree": 6, "disagree": 0}, "mean_difference": -31.5, "mean_absolute_difference_as_percent_of_the_mean_size": 3.5, "mean_absolute_difference_in_changes_between_members_as_percent_of_their_mean_size": 1.1}, "PBEsol against r²SCAN+rVV10": {"on_each_member's_sign": {"agree": 4, "disagree": 0}, "on_each_pair's_order": {"agree": 6, "disagree": 0}, "mean_difference": -41.8, "mean_absolute_difference_as_percent_of_the_mean_size": 4.7, "mean_absolute_difference_in_changes_between_members_as_percent_of_their_mean_size": 8.1}}}, {"quantity": "the harmonic wavenumber of the mean M–H stretch of MH₃, after the step, in cm⁻¹", "methods_and_checks": ["Plane-wave PAW DFT on slabs in VASP 6.6.1, with each method's force constants at its own minimum, for the atoms around the named group alone. In the quantity's name, M stands for an added group's central atom, A for one of the face's own atoms other than C, N, O or a chalcogen, and Hal for a halogen. A mean is over r²SCAN+rVV10's modes of that motion, by our code's assignment, whatever their phase or intensity, so neither it nor a highest mode need be where a member's band peaks. The other methods' modes are matched to those. Anharmonicity, which these values lack, lowers a stretch of H by about 4%, or more if it's hydrogen-bonded. Against 31 measured bands of groups on semiconductors, r²SCAN+rVV10's wavenumbers (with anharmonicity for stretches of H, and otherwise harmonic) are a median 0.6% off, or 12 cm⁻¹, with 12 too high. 30 are within 6%, and the worst is 7% off. Of 23 differences of 20 cm⁻¹ or more between like bands, 23 have the right sign, and their median error is 30%. That passed our marks, which were a median of 2.5%, nine in ten within 6%, four signs in five, and differences to 50%."], "members": [{"member": "GeH₄(g) → GeH₃* + H*", "note": "Here it's the mean Ge–H stretch of GeH₃ on Ge.", "r²SCAN+rVV10": 2137.0, "rev-vdW-DF2": 2060.0, "PBEsol": 2082.0}, {"member": "Ge₂H₆(g) → GeH₃* + GeH₃*", "note": "Here it's the mean Ge–H stretch of GeH₃ on Ge.", "r²SCAN+rVV10": 2137.0, "rev-vdW-DF2": 2058.0, "PBEsol": 2077.0}, {"member": "Ge₂H₆(g) → Ge₂H₅* + H*", "note": "Here it's the mean Ge–H stretch of GeH₃ on Ge.", "r²SCAN+rVV10": 2143.0, "rev-vdW-DF2": 2063.0, "PBEsol": 2073.0}, {"member": "SiH₃CH₃(g) → SiH₃* + CH₃*", "note": "Here it's the mean Si–H stretch of SiH₃ on Ge.", "r²SCAN+rVV10": 2209.0, "rev-vdW-DF2": 2139.0, "PBEsol": 2142.0}, {"member": "SiH₃Cl(g) → SiH₃* + Cl*", "note": "Here it's the mean Si–H stretch of SiH₃ on Ge.", "r²SCAN+rVV10": 2220.0, "rev-vdW-DF2": 2150.0, "PBEsol": 2151.0}, {"member": "SiH₄(g) → SiH₃* + H*", "note": "Here it's the mean Si–H stretch of SiH₃ on Ge.", "r²SCAN+rVV10": 2213.0, "rev-vdW-DF2": 2143.0, "PBEsol": 2145.0}, {"member": "Si₂H₆(g) → SiH₃* + SiH₃*", "note": "Here it's the mean Si–H stretch of SiH₃ on Ge.", "r²SCAN+rVV10": 2212.0, "rev-vdW-DF2": 2141.0, "PBEsol": 2144.0}, {"member": "SnH₄(g) → SnH₃* + H*", "note": "Here it's the mean Sn–H stretch of SnH₃ on Ge.", "r²SCAN+rVV10": 1906.0, "rev-vdW-DF2": 1832.0, "PBEsol": 1864.0}], "agreement": {"margin": 10.0, "all methods": {"on_each_member's_sign": {"agree": 8, "disagree": 0}, "on_each_pair's_order": {"agree": 19, "disagree": 0, "too_close_to_tell": 9}}, "rev-vdW-DF2 against r²SCAN+rVV10": {"on_each_member's_sign": {"agree": 8, "disagree": 0}, "on_each_pair's_order": {"agree": 20, "disagree": 0, "too_close_to_tell": 8}, "mean_difference": -73.9, "mean_absolute_difference_as_percent_of_the_mean_size": 3.4, "mean_absolute_difference_in_changes_between_members_as_percent_of_their_mean_size": 4.8}, "PBEsol against r²SCAN+rVV10": {"on_each_member's_sign": {"agree": 8, "disagree": 0}, "on_each_pair's_order": {"agree": 19, "disagree": 0, "too_close_to_tell": 9}, "mean_difference": -62.4, "mean_absolute_difference_as_percent_of_the_mean_size": 2.9, "mean_absolute_difference_in_changes_between_members_as_percent_of_their_mean_size": 10.1}}}, {"quantity": "the harmonic wavenumber of the mean umbrella of MH₃, after the step, in cm⁻¹", "methods_and_checks": ["Plane-wave PAW DFT on slabs in VASP 6.6.1, with each method's force constants at its own minimum, for the atoms around the named group alone. In the quantity's name, M stands for an added group's central atom, A for one of the face's own atoms other than C, N, O or a chalcogen, and Hal for a halogen. A mean is over r²SCAN+rVV10's modes of that motion, by our code's assignment, whatever their phase or intensity, so neither it nor a highest mode need be where a member's band peaks. The other methods' modes are matched to those. Anharmonicity, which these values lack, lowers a stretch of H by about 4%, or more if it's hydrogen-bonded. Against 31 measured bands of groups on semiconductors, r²SCAN+rVV10's wavenumbers (with anharmonicity for stretches of H, and otherwise harmonic) are a median 0.6% off, or 12 cm⁻¹, with 12 too high. 30 are within 6%, and the worst is 7% off. Of 23 differences of 20 cm⁻¹ or more between like bands, 23 have the right sign, and their median error is 30%. That passed our marks, which were a median of 2.5%, nine in ten within 6%, four signs in five, and differences to 50%."], "members": [{"member": "GeH₄(g) → GeH₃* + H*", "note": "Here it's the mean umbrella of GeH₃ on Ge.", "r²SCAN+rVV10": 763.0, "rev-vdW-DF2": 740.0, "PBEsol": 729.0}, {"member": "Ge₂H₆(g) → GeH₃* + GeH₃*", "note": "Here it's the mean umbrella of GeH₃ on Ge.", "r²SCAN+rVV10": 764.0, "rev-vdW-DF2": 739.0, "PBEsol": 728.0}, {"member": "Ge₂H₆(g) → Ge₂H₅* + H*", "note": "Here it's the mean umbrella of GeH₃ on Ge.", "r²SCAN+rVV10": 783.0, "rev-vdW-DF2": 758.0, "PBEsol": 746.0}, {"member": "SiH₃CH₃(g) → SiH₃* + CH₃*", "note": "Here it's the mean umbrella of SiH₃ on Ge.", "r²SCAN+rVV10": 856.0, "rev-vdW-DF2": 825.0, "PBEsol": 801.0}, {"member": "SiH₃Cl(g) → SiH₃* + Cl*", "note": "Here it's the mean umbrella of SiH₃ on Ge.", "r²SCAN+rVV10": 849.0, "rev-vdW-DF2": 820.0, "PBEsol": 796.0}, {"member": "SiH₄(g) → SiH₃* + H*", "note": "Here it's the mean umbrella of SiH₃ on Ge.", "r²SCAN+rVV10": 853.0, "rev-vdW-DF2": 824.0, "PBEsol": 801.0}, {"member": "Si₂H₆(g) → SiH₃* + SiH₃*", "note": "Here it's the mean umbrella of SiH₃ on Ge.", "r²SCAN+rVV10": 855.0, "rev-vdW-DF2": 823.0, "PBEsol": 799.0}, {"member": "SnH₄(g) → SnH₃* + H*", "note": "Here it's the mean umbrella of SnH₃ on Ge.", "r²SCAN+rVV10": 650.0, "rev-vdW-DF2": 620.0, "PBEsol": 616.0}], "agreement": {"margin": 10.0, "all methods": {"on_each_member's_sign": {"agree": 8, "disagree": 0}, "on_each_pair's_order": {"agree": 21, "disagree": 0, "too_close_to_tell": 7}}, "rev-vdW-DF2 against r²SCAN+rVV10": {"on_each_member's_sign": {"agree": 8, "disagree": 0}, "on_each_pair's_order": {"agree": 21, "disagree": 0, "too_close_to_tell": 7}, "mean_difference": -28.0, "mean_absolute_difference_as_percent_of_the_mean_size": 3.5, "mean_absolute_difference_in_changes_between_members_as_percent_of_their_mean_size": 4.8}, "PBEsol against r²SCAN+rVV10": {"on_each_member's_sign": {"agree": 8, "disagree": 0}, "on_each_pair's_order": {"agree": 21, "disagree": 0, "too_close_to_tell": 7}, "mean_difference": -44.6, "mean_absolute_difference_as_percent_of_the_mean_size": 5.6, "mean_absolute_difference_in_changes_between_members_as_percent_of_their_mean_size": 14.5}}}, {"quantity": "the harmonic wavenumber of the highest heavy-atom stretch of MH₃, after the step, in cm⁻¹", "methods_and_checks": ["Plane-wave PAW DFT on slabs in VASP 6.6.1, with each method's force constants at its own minimum, for the atoms around the named group alone. In the quantity's name, M stands for an added group's central atom, A for one of the face's own atoms other than C, N, O or a chalcogen, and Hal for a halogen. A mean is over r²SCAN+rVV10's modes of that motion, by our code's assignment, whatever their phase or intensity, so neither it nor a highest mode need be where a member's band peaks. The other methods' modes are matched to those. Anharmonicity, which these values lack, lowers a stretch of H by about 4%, or more if it's hydrogen-bonded. Against 31 measured bands of groups on semiconductors, r²SCAN+rVV10's wavenumbers (with anharmonicity for stretches of H, and otherwise harmonic) are a median 0.6% off, or 12 cm⁻¹, with 12 too high. 30 are within 6%, and the worst is 7% off. Of 23 differences of 20 cm⁻¹ or more between like bands, 23 have the right sign, and their median error is 30%. That passed our marks, which were a median of 2.5%, nine in ten within 6%, four signs in five, and differences to 50%."], "members": [{"member": "SiH₃CH₃(g) → SiH₃* + CH₃*", "note": "Here it's the highest heavy-atom stretch of SiH₃ on Ge.", "r²SCAN+rVV10": 352.0, "rev-vdW-DF2": 337.0, "PBEsol": 342.0}, {"member": "SiH₃Cl(g) → SiH₃* + Cl*", "note": "Here it's the highest heavy-atom stretch of SiH₃ on Ge.", "r²SCAN+rVV10": 354.0, "rev-vdW-DF2": 339.0, "PBEsol": 345.0}, {"member": "SiH₄(g) → SiH₃* + H*", "note": "Here it's the highest heavy-atom stretch of SiH₃ on Ge.", "r²SCAN+rVV10": 353.0, "rev-vdW-DF2": 337.0, "PBEsol": 342.0}, {"member": "Si₂H₆(g) → SiH₃* + SiH₃*", "note": "Here it's the highest heavy-atom stretch of SiH₃ on Ge.", "r²SCAN+rVV10": 353.0, "rev-vdW-DF2": 338.0, "PBEsol": 343.0}], "agreement": {"margin": 10.0, "all methods": {"on_each_member's_sign": {"agree": 4, "disagree": 0}, "on_each_pair's_order": {"agree": 0, "disagree": 0, "too_close_to_tell": 6}}, "rev-vdW-DF2 against r²SCAN+rVV10": {"on_each_member's_sign": {"agree": 4, "disagree": 0}, "on_each_pair's_order": {"agree": 0, "disagree": 0, "too_close_to_tell": 6}, "mean_difference": -15.2, "mean_absolute_difference_as_percent_of_the_mean_size": 4.3, "mean_absolute_difference_in_changes_between_members_as_percent_of_their_mean_size": null}, "PBEsol against r²SCAN+rVV10": {"on_each_member's_sign": {"agree": 4, "disagree": 0}, "on_each_pair's_order": {"agree": 0, "disagree": 0, "too_close_to_tell": 6}, "mean_difference": -10.0, "mean_absolute_difference_as_percent_of_the_mean_size": 2.8, "mean_absolute_difference_in_changes_between_members_as_percent_of_their_mean_size": null}}}]}